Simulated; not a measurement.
{"formula": "AlN", "space_group": "P6_3mc", "property": "the elastic constants, and the bulk, shear and Young's moduli", "method": {"name": "small strains, starting from the crystal as relaxed in r²SCAN", "program": "our DFT code", "run_in": "r²SCAN", "as_run": ["Our DFT code strained the relaxed crystal, in r²SCAN."], "in_general": "The cell is strained slightly along each independent direction, its atoms are relaxed, and the elastic constants are read from the stresses, in the ground state's own method and magnetic order. The moduli are Hill's means for a dense polycrystal at 0 K. They say how a perfect crystal gives at first, and nothing of when it yields or breaks. Our DFT code, VASP or ABINIT gives the forces and stresses, and our own scripts fit the constants to them. Outside our DFT code they also relax the atoms, and they correct VASP's stress for its cutoff."}, "notes": ["Our DFT code strained the relaxed crystal, in r²SCAN."], "structure": {"cell": {"a": 3.107, "c": 4.978}, "sites": [["Al", "2b", "1/3", "2/3", 0], ["N", "2b", "1/3", "2/3", 0.3816]], "relaxed_in": "r²SCAN", "starting_structure": "a measured one from the Crystallography Open Database"}, "values": {"bulk_modulus_in_GPa": 210, "shear_modulus_in_GPa": 133, "Young's_modulus_in_GPa": 329}, "notes_on_the_results": {"notes": ["Elastic constants in GPa (atoms relaxed under strains of about 1%, x along a and y in the plane of a and b): C₁₁ = 408, C₁₂ = 138, C₁₃ = 105, C₃₃ = 384, C₄₄ = 123.", "A polycrystal, by Hill's mean: bulk modulus 210 GPa, shear modulus 133 GPa, Young's modulus 329 GPa, Poisson's ratio 0.24."]}, "run_times": {"this_calculation": ["Our DFT code, r²SCAN relaxation in a fixed cell for the elastic constants, 4 runs (4 atoms, 600 k-points): from 16 s (3 steps) to 49 s (4 steps) on 4 vCPUs (Intel Xeon), summing to 2.2 min."]}}